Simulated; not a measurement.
{"formula": "La2NiPd3Ga4", "space_group": "P-4m2", "property": "electric field gradients and quadrupole couplings", "method": {"name": "r²SCAN", "program": "our DFT code", "known_error": "In our tests on 74 crystals, 83 quadrupole couplings of various elements lay typically 10% from the measured ones, and within 25% four times in five, though small ones can be far off."}, "notes": ["The gradients are for atoms at rest. Vzz is the tensor's principal value of largest size. A coupling is the size of eQVzz/h, for the isotope's tabulated quadrupole moment Q (Stone, IAEA, INDC(NDS)-0833, 2021). A site's number counts its element's sites in the structure's order.", "The gradient at Ni is less sure than the known error says. In our repeats of gradients over 0.3 × 10²¹ V/m² that passed our other checks, our DFT code's and VASP's sizes differed by over a quarter at 17 of 48 sites of Ni and 12 of 44 of Ir, against 4% of all others."], "caution": "Some of these results are doubtful; see the notes after them.", "structure": {"cell": {"a": 4.407, "c": 9.853}, "sites": [["La", "2g", 0, 0.5, 0.2438], ["Ni", "1a", 0, 0, 0], ["Pd", "1b", 0.5, 0.5, 0], ["Pd", "2g", 0, 0.5, 0.6315], ["Ga", "1c", 0.5, 0.5, 0.5], ["Ga", "1d", 0, 0, 0.5], ["Ga", "2g", 0, 0.5, 0.8864]], "relaxed_in": "r²SCAN", "starting_structure": "a calculated one from the Alexandria database"}, "values": {"sites": {"La": {"Vzz_1e21_V_per_m2": -2.0, "asymmetry": 0.96, "isotope": "139La", "quadrupole_coupling_size_MHz": 9.98, "highest_NQR_line_MHz": 1.93}, "Ni": {"Vzz_1e21_V_per_m2": 1.85, "asymmetry": 0.0, "isotope": "61Ni", "quadrupole_coupling_size_MHz": 7.24, "highest_NQR_line_MHz": 3.62}, "Pd1": {"Vzz_1e21_V_per_m2": 11.9, "asymmetry": 0.0, "isotope": "105Pd", "quadrupole_coupling_size_MHz": 190, "highest_NQR_line_MHz": 57.0}, "Pd2": {"Vzz_1e21_V_per_m2": -1.35, "asymmetry": 0.01, "isotope": "105Pd", "quadrupole_coupling_size_MHz": 21.5, "highest_NQR_line_MHz": 6.46}, "Ga1": {"Vzz_1e21_V_per_m2": -2.16, "asymmetry": 0.0, "Vzz_axis": "along c", "isotope": "69Ga", "quadrupole_coupling_size_MHz": 8.92, "highest_NQR_line_MHz": 4.46}, "Ga2": {"Vzz_1e21_V_per_m2": -1.92, "asymmetry": 0.0, "Vzz_axis": "along c", "isotope": "69Ga", "quadrupole_coupling_size_MHz": 7.95, "highest_NQR_line_MHz": 3.98}, "Ga3": {"Vzz_1e21_V_per_m2": -1.43, "asymmetry": 0.67, "Vzz_axis": "along c (towards a neighbouring Pd)", "isotope": "69Ga", "quadrupole_coupling_size_MHz": 5.91, "highest_NQR_line_MHz": 3.17}}}, "ground_state": {"method": "r²SCAN", "program": "our DFT code", "energy_above_hull_meV_per_atom": 16, "magnetic_order": "none"}, "notes_on_the_results": {"notes": ["By Löwdin's projections, Ga1's p orbital along the axis of Vzz holds 0.78 electrons, and the two across it 0.71 each on average; Ga2's p orbital along the axis of Vzz holds 0.77 electrons, and the two across it 0.71 each on average; Ga3's p orbital along the axis of Vzz holds 0.82 electrons, and the two across it 0.79 each on average. These counts move charge from anions to cations, so they compare only between sites with like neighbours, and to about 0.03 electron. In our tests an imbalance of under 0.2 electron followed the gradient poorly.", "The gradient at Pd1 and Pd2 is what is left of large parts that cancel. In our repeats of gradients over 0.3 × 10²¹ V/m² that passed our other checks, our DFT code's and VASP's sizes differed by over a quarter at 3 of 36 sites of Pd and 12 of 55 of Pt.", "At La, Ni, Pd1 and Pd2, a coarser mesh of k-points may change the gradient by up to a quarter, or by 0.04 × 10²¹ V/m² where it is small.", "Where the asymmetry is near 1, Vzz's sign and axis say little."]}, "run_times": {"this_property": ["Our DFT code, r²SCAN single point with electric field gradients (10 atoms, 2,028 k-points): 24 s on 16 vCPUs (AMD EPYC).", "Our DFT code, r²SCAN single point with electric field gradients (10 atoms, 968 k-points): 61 s on 4 vCPUs (AMD EPYC).", "Our DFT code, r²SCAN single point (10 atoms, 486 k-points): 62 s on 4 vCPUs (AMD EPYC).", "Together these used 15 vCPU-minutes."]}}